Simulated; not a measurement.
{"formula": "Na2NiO2", "space_group": "Cmc2_1", "property": "lattice thermal conductivity", "of": {"temperature_K": 300}, "method": {"name": "the phonons' Boltzmann equation with three-phonon, four-phonon and isotope scattering, and wave-like tunnelling between branches, on forces from r²SCAN+U", "program": "The DFT code, phono3py 4.13 and FourPhonon 1.3, with our own scripts for the force constants", "known_error": "In our test of r²SCAN near 300 K on 44 crystals that are bonded in three dimensions, it lay typically 13% above single crystals' measured values and 50% above polycrystals', and one in ten was off by a factor of 2."}, "notes": ["The conductivity is a mean over directions, for the perfect lattice as it is at 0 K, whether or not that survives to this temperature.", "The force constants were fitted to the forces in 142 randomly displaced supercells, with Born charges found by perturbation theory with r²SCAN+U.", "The strongest bonds set the cubic forces' share, which says little of a loosely held atom.", "The carriers' medians are weighted by the heat that each mode carries, and that of the free path needn't be the product of the other two. These medians follow whichever modes still carry the heat, so more scattering can raise them.", "The carriers' speed along a direction is only its part that way, and the figures that name no direction are of the mean.", "Branches are counted from the lowest at each wavevector.", "The phonons' mesh has 850 wavevectors, and a listed mode's share of the heat is that of all its equivalent wavevectors together. The modes nearest Γ also stand for the longer waves that the mesh misses, so their shares, and those of the lowest frequencies, depend on the mesh.", "Tunnelling between branches is in the conductivity, and is left out of the shares of the heat and of the medians.", "An element's sites are numbered in the order in which the structure lists them.", "Wavevectors q are in the reciprocal axes of the conventional cell.", "The remaining notes are on the crystal's structure and ground state.", "In a compound of low-spin Fe, Co or Ni without moments, the gap in r²SCAN+U can be too wide as well as too narrow."], "structure": {"cell": {"a": 2.811, "b": 10.034, "c": 8.233}, "sites": [["Na", "4a", 0, 0.1041, 0], ["Na", "4a", 0, 0.3501, 0.1781], ["Ni", "4a", 0, 0.3785, 0.8459], ["O", "4a", 0, 0.0199, 0.2578], ["O", "4a", 0, 0.2212, 0.4406]], "relaxed_in": "r²SCAN+U (U = 2.4 eV on Ni)", "starting_structure": "a measured one from the Crystallography Open Database"}, "values": {"conductivity_W_per_m_K": 10, "conductivity_by_axis_W_per_m_K": {"a": 22, "b": 4.4, "c": 3.5}, "isotopically_pure_conductivity_W_per_m_K": 10, "conductivity_in_100_nm_grains_W_per_m_K": 8.1, "conductivity_by_axis_within_one_100_nm_grain_W_per_m_K": {"a": 18, "b": 3.4, "c": 3.0}, "frequency_below_which_heat_is_carried_in_100_nm_grains_cm-1": {"50%": 125, "90%": 284}, "percent_of_heat_by_the_lowest_three_branches_in_100_nm_grains": 44, "lattice_thermal_diffusivity_mm2_per_s": 3.4, "isochoric_heat_capacity_MJ_per_m3_K": 2.9, "heat_carriers": {"median_free_path_nm": 15, "median_speed_km_per_s": 3.8, "median_lifetime_ps": 3.2, "percent_of_heat_capacity_that_carries_half_the_heat": 3.0}, "heat_carriers_along_the_best_direction": {"median_speed_km_per_s": 4.0, "median_lifetime_ps": 3.1, "percent_of_heat_capacity_that_carries_half_the_heat": 2.3}, "heat_carriers_along_the_worst_direction": {"median_speed_km_per_s": 2.3, "median_lifetime_ps": 3.2, "percent_of_heat_capacity_that_carries_half_the_heat": 1.0}, "frequency_below_which_heat_is_carried_cm-1": {"50%": 117, "90%": 263}, "percent_of_heat_by_frequency_cm-1": {"0 to 50": 11, "50 to 100": 34, "100 to 150": 25, "150 to 200": 12, "200 to 250": 7, "250 to 300": 4, "300 to 350": 4, "over 350": 4}, "percent_of_heat_by_branch": {"1": 13, "2": 16, "3": 21, "4": 11, "5": 9, "6": 3, "7 to 30": 26}, "modes_that_carry_the_most_heat": [{"branch": 3, "at": "q = (1/17, 0, 0)", "equivalent_wavevectors": 2, "frequency_cm-1": 60, "speed_km_per_s": 8.3, "lifetime_ps": 33, "percent_of_heat": 3.7}, {"branch": 3, "at": "q = (1/17, 1/5, 0)", "equivalent_wavevectors": 4, "frequency_cm-1": 65, "speed_km_per_s": 7.7, "lifetime_ps": 14, "percent_of_heat": 2.4}, {"branch": 3, "at": "q = (1/17, 0, 1/5)", "equivalent_wavevectors": 4, "frequency_cm-1": 61, "speed_km_per_s": 7.9, "lifetime_ps": 9.1, "percent_of_heat": 1.8}, {"branch": 3, "at": "q = (0, 1/5, 0)", "equivalent_wavevectors": 2, "frequency_cm-1": 34, "speed_km_per_s": 5.1, "lifetime_ps": 38, "percent_of_heat": 1.5}, {"branch": 2, "at": "q = (1/17, 1/5, 0)", "equivalent_wavevectors": 4, "frequency_cm-1": 38, "speed_km_per_s": 3.9, "lifetime_ps": 29, "percent_of_heat": 1.3}, {"branch": 2, "at": "q = (1/17, 1/5, 1/5)", "equivalent_wavevectors": 8, "frequency_cm-1": 57, "speed_km_per_s": 4.6, "lifetime_ps": 9.2, "percent_of_heat": 1.1}, {"branch": 2, "at": "q = (1/17, 1/5, 2/5)", "equivalent_wavevectors": 8, "frequency_cm-1": 65, "speed_km_per_s": 6.8, "lifetime_ps": 5.1, "percent_of_heat": 1.0}, {"branch": 4, "at": "q = (2/17, 1/5, 1/5)", "equivalent_wavevectors": 8, "frequency_cm-1": 119, "speed_km_per_s": 7.0, "lifetime_ps": 4.3, "percent_of_heat": 0.9}], "heat_capacity_weighted_anharmonic_linewidth_percent_of_frequency": 1.9, "cubic_forces_at_classical_thermal_displacements_percent_of_harmonic": 19, "four_phonon_percent_of_heat_carrying_phonons_scattering": 14, "tunnelling_percent_of_conductivity": 4}, "ground_state": {"method": "r²SCAN+U", "program": "dft", "energy_above_hull_meV_per_atom": 0, "magnetic_order": "none"}, "notes_on_the_results": {"notes": ["The conductivity would be 22% higher without four-phonon scattering, and 7% lower in the relaxation-time approximation.", "Our own correction for the longest sound waves, which phono3py's mesh samples poorly, gives 7% of the conductivity.", "The grains' walls are taken to scatter every phonon. The conductivity in grains includes 0.36 W/(m K) of tunnelling, which was calculated again with the walls' scattering added to the modes' widths. The values by axis within one grain include tunnelling.", "Tunnelling isn't calculated again for the mean values without four-phonon scattering and with one isotope of each element, but is held at 0.36 W/(m K).", "By the fitted force constants, the lowest optical mode at Γ is 34 cm⁻¹, moving the atoms mostly along a, with 44% of its kinetic energy on Ni, 32% on Na (20% on Na1 and 12% on Na2) and 23% on O (12% on O1 and 11% on O2); and the lowest mode of the waves that double the cell, at q = (0, 0, 1/2), is 24 cm⁻¹, moving the atoms mostly along a, with 44% of its kinetic energy on Ni, 33% on Na (18% on Na1 and 15% on Na2) and 23% on O (12% on O1 and 11% on O2). Under 40 cm⁻¹ the fit can be off by tens of cm⁻¹, and can hide a weak instability. A mode can be low because its atoms are heavy, so these shares needn't show which atom is held most loosely.", "A separate calculation of its harmonic spectrum, by frozen waves, found no imaginary mode at its own wavevectors."]}, "run_times": {"this_property": ["Drawing of randomly displaced supercells: 2 s on 4 vCPUs (AMD EPYC).", "r²SCAN+U single point, 132 runs: from 10 s (30 atoms, 2×2×2 k-mesh) to 27 s (50 atoms, 2×2×2 k-mesh) on 4 vCPUs (AMD EPYC), summing to 40 min.", "r²SCAN+U single point, 14 runs (50 atoms): from 7 s to 10 s (both of those: 10 k-points) on 16 vCPUs, summing to 2.0 min.", "r²SCAN+U DFPT permittivity and Born charges with their ground state (10 atoms, 144 k-points, further k-points of its own for the field's response): 17 s on 16 vCPUs (AMD EPYC).", "phono3py and FourPhonon, phonon Boltzmann transport with three-phonon scattering and randomly sampled four-phonon processes, after a fit of force constants to given forces (10 atoms, 850 three-phonon q-points): 3.4 min on 16 vCPUs (AMD EPYC).", "Together these used 4.2 vCPU-hours."]}}